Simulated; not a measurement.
{"formula": "CoPt2Te6", "space_group": "C2/m", "property": "electric field gradients and quadrupole couplings", "method": {"name": "r²SCAN+rVV10", "program": "dft", "known_error": "These runs use's own PAW data, which differ from the ground state's."}, "notes": ["The gradients are for atoms at rest. Vzz is the tensor's principal value of largest size. A coupling is the size of eQVzz/h, for the isotope's tabulated quadrupole moment Q (Stone, IAEA, INDC(NDS)-0833, 2021). A site's number counts its element's sites in the structure's order.", "Spin–orbit coupling is left out, which can move the gradients at and beside Pt and Te. In our tests it moved some heavy elements' by next to nothing, and Bi's in Bi₂Se₃ by over half.", "We haven't compared a gradient at Pt with measurement, so the known error doesn't cover it."], "caution": "Some of these results are doubtful; see the notes after them.", "values": {"sites": {"Co": {"Vzz_1e21_V_per_m2": 2.45, "asymmetry": 0.64, "isotope": "59Co", "quadrupole_coupling_size_MHz": 24.8, "highest_NQR_line_MHz": 5.09}, "Pt": {"Vzz_1e21_V_per_m2": 7.93, "asymmetry": 0.42, "Vzz_axis": "at 58° to its shortest bond (to Te)"}, "Te1": {"Vzz_1e21_V_per_m2": -20.9, "asymmetry": 0.05}, "Te2": {"Vzz_1e21_V_per_m2": -4.32, "asymmetry": 0.15}, "Te3": {"Vzz_1e21_V_per_m2": 19.3, "asymmetry": 0.49}}}, "structure": {"cell": {"a": 12.038, "b": 3.913, "c": 10.829, "beta": 113.19}, "sites": [["Co", "2a", 0, 0, 0], ["Pt", "4i", 0.3362, 0, 0.6698], ["Te", "4i", -0.0007, 0, 0.7651], ["Te", "4i", 0.3279, 0, 0.4178], ["Te", "4i", 0.3499, 0, 0.9228]], "relaxed_in": "r²SCAN+rVV10", "starting_structure": "a calculated one from the Alexandria database"}, "ground_state": {"method": "r²SCAN+rVV10", "program": "dft", "energy_above_hull_meV_per_atom": 44, "magnetic_order": "none"}, "notes_on_the_results": {"notes": ["By Löwdin's projections in the DFT code, Pt's d orbitals hold 8.89 electrons, and dxy + dx²−y² − (dxz + dyz)/2 − dz² is −0.01, with z along the axis of Vzz. These counts move charge from anions to cations, so they compare only between sites with like neighbours, and to about 0.03 electron. A positive imbalance makes Vzz more positive, but uneven p orbitals, which aren't counted, often outweigh it.", "The gradient at Pt is what is left of large parts that cancel.", "At Co, Te1, Te2 and Te3, a coarser mesh of k-points may change the gradient by up to a quarter, or by 0.04 × 10²¹ V/m² where it is small.", "The remaining notes are on the crystal's structure and ground state.", "The crystal lies 44 meV per atom above another structure of this formula, one built by analogy with a form of PdPt₂Te₆, in space group P-31m.", "Spin–orbit coupling takes the ground state's density of states at the Fermi level from 0.33 to 0.22 per eV per atom."]}, "run_times": {"this_property": ["r²SCAN+rVV10 single point with electric field gradients (9 atoms, 1,800 k-points): 90 s on 16 vCPUs (Intel Xeon).", "r²SCAN+rVV10 single point with electric field gradients on a coarser k-mesh as a check (9 atoms, 800 k-points): 2.3 min on 4 vCPUs (Intel Xeon).", "r²SCAN+rVV10 single point (9 atoms, 432 k-points): 25 s on 16 vCPUs (AMD EPYC).", "Together these used 40 vCPU-minutes."]}}